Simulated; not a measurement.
{"formula": "LiBeP", "space_group": "P4/nmm", "property": "surface energy and band edges", "of": {"face": "(0 0 1)", "termination": "Li, with P at 0.82 Å beneath it as cut"}, "method": {"name": "r²SCAN on a slab, with HSE06 for the band edges that are marked so", "program": "dft", "known_error": "In our tests on ten faces, ionisation energies were on average 0.4 eV off in HSE06 and 0.8 in r²SCAN, and up to 1.1 and 1.7 too low (MgO), and seven faces' affinities 0.3 and 0.4 eV off on average, and up to 0.9 and 1.2; the surface energy is untested."}, "notes": ["The cut breaks 15.4 Li–P (2.58 Å) bonds per nm², for the two new faces together.", "The slab is bare and stoichiometric. A learned potential (PET-OMat) chose its cut and starting positions, from which r²SCAN relaxed it, with its middle held. A reconstruction may have been missed.", "The remaining notes are on the crystal's structure and ground state.", "The gap in r²SCAN is typically 20 to 30% too narrow, by our tests."], "structure": {"origin_choice": 2, "cell": {"a": 3.608, "c": 6.003}, "sites": [["Li", "2c", 0.25, 0.25, 0.3535], ["Be", "2a", 0.75, 0.25, 0], ["P", "2c", 0.25, 0.25, 0.783]], "relaxed_in": "r²SCAN", "starting_structure": "a measured one from the Crystallography Open Database", "slab": {"atoms": 24, "thickness_A": 24.0, "surface_cell": {"a": 3.61, "b": 3.61, "gamma": 90.0}}}, "values": {"surface_energy_J_per_m2": 0.43, "ionisation_energy_eV": 3.15, "electron_affinity_eV": 1.63, "ionisation_energy_hse06_eV": 3.38, "electron_affinity_hse06_eV": 1.62, "gap_at_face_eV": 1.52, "tensile_surface_stress_averaged_over_directions_N_per_m": 0.6, "outer_atoms_move_out_from_slab_middle_A": {"Li": -0.12}}, "ground_state": {"method": "r²SCAN", "program": "dft", "energy_above_hull_meV_per_atom": 0, "magnetic_order": "none"}, "run_times": {"this_property": ["The learned potential PET-OMat, first guess at the structure, which DFT may not use (6 atoms): 6 s on 4 vCPUs (AMD EPYC).", "The learned potential PET-OMat, screening and relaxations of candidate slabs, 3 runs (at most 128 atoms): from 35 s (1 face) to 2.5 min (12 faces) on 16 vCPUs, summing to 3.8 min.", "r²SCAN relaxation in a fixed cell (18 atoms, 25 k-points, cell with vacuum, 3 steps): 15 s on 4 vCPUs (Intel Xeon Platinum 8259CL).", "r²SCAN single point, 2 runs: 3 s (6 atoms, 144 k-points) and 8 s (18 atoms, 36 k-points, cell with vacuum) on 4 vCPUs (Intel Xeon 6975P-C).", "r²SCAN relaxation in a fixed cell, 7 runs (cell with vacuum): from 5 s (24 atoms, 15 k-points, 5 steps) to 41 s (48 atoms, 10 k-points, 5 steps) on 16 vCPUs, summing to 1.8 min.", "r²SCAN single point, 11 runs: from 6 s (6 atoms, 168 k-points) to 60 s (48 atoms, 10 k-points, cell with vacuum) on 4 vCPUs (Intel Xeon), summing to 3.7 min.", "r²SCAN single point, 4 runs (cell with vacuum): from 11 s (48 atoms, 12 k-points) to 37 s (72 atoms, 24 k-points) on 16 vCPUs (Intel Xeon), summing to 85 s.", "r²SCAN single point with band energies, 4 runs (cell with vacuum): from 9 s (24 atoms, 36 k-points, bands at 23 k-points) to 93 s (72 atoms, 24 k-points, bands at 21 k-points) on 16 vCPUs (Intel Xeon), summing to 2.5 min.", "r²SCAN single point with band energies, 2 runs (6 atoms, bands at 1 k-point): 6 s (128 k-points) and 6 s (108 k-points) on 4 vCPUs (Intel Xeon).", "HSE06 single point with band energies (6 atoms, 128 k-points, bands at 3 k-points): 13 s on 16 vCPUs (AMD EPYC).", "HSE06 single point, 4 runs (cell with vacuum): from 15 s (18 atoms, 16 k-points) to 2.1 min (48 atoms, 10 k-points) on 16 vCPUs (Intel Xeon), summing to 3.1 min.", "Together these used 3.7 vCPU-hours.", "These runs were for 4 cuts of its faces together."]}}